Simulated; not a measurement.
{"step": "TaH(Cp)* → TaH* + (Cp)*", "abbreviations": {"Cp": "cyclopentadienyl, C5H5"}, "face": "TaSi₂(10-12)", "about": "Part of a network of reactions for the thermal atomic layer deposition of TaSi2 on itself. The slab was cut from the crystal at rev-vdW-DF2's lattice (a = 4.800, c = 6.586 Å), and is 7.6 Å thick, with its lowest 52% of atoms held and Si outermost. In rev-vdW-DF2 it had the lowest surface energy of 24 endings of 6 low-index faces that aren't polar, each in its smallest cell, at chemical potentials midway between those of the film's equilibria with its two neighbouring solids. In rev-vdW-DF2's tests of this slab with Cl, CO and an adatom, a finer k-mesh than the energies' moved an energy of adsorption by up to 0.009 eV (0.6%), a wider cell (where the site was the same) by 0.01 eV (0.7%), and more held layers by 0.06 eV (3.8%), where the percentages are of those energies' mean size.", "method": "Plane-wave PAW DFT in our DFT code. rev-vdW-DF2 made the structures and vibrations, from starts that learned potentials proposed, and r²SCAN+rVV10, optB88-vdW and RPBE are single points on those structures. optB88-vdW is close kin to rev-vdW-DF2, so their agreement shows little, and RPBE has no dispersion, so it binds large fragments too weakly. A star marks what is adsorbed. Each fragment is alone in its cell on a clean face, where a film that grows is crowded and rough. Energies are electronic, with no zero-point energy unless they say so. The slab is Ta27Si60, with its lowest 45 atoms held, in a cell of 1.53 nm² by 25 Å, with a dipole correction. Its k-mesh is 2×2 shifted for structures and 3×3 shifted for energies, which are extrapolated from a Gaussian smearing of 0.2 eV. Each energy had a search for lower electronic states. rev-vdW-DF2's also tested for a magnet, and the other methods have spin only where it found one. Wavenumbers are with the slab held still, so by the reduced mass the stretch of a bond to one of its atoms is too low, by up to about half where that atom is much the lighter. Reactants and products are each at their lowest found, and apart, from runs that aren't among those timed here. Atoms count as bonded within 1.22 times the sum of their covalent radii plus 0.1 Å, and hollows of different stacking aren't told apart.", "search": "The learned potential PET-MAD began 64 scans, and refined the lowest, which it also tried at 24 other places. Another learned potential climbed from 32 copies of the lowest tops. DFT tried 1 of the lowest paths, and a lower one may exist. Moves between sites and conformers are taken to be faster than the step. One calculator jumped between all these structures, which is the likely cause of any warning on its trajectory's energy.", "known_errors": ["Against 15 barriers of small molecules on Ru, Rh, Ir and NiAl, derived from measurements (three are those of functionals that match molecular beams, one of them RPBE), the mean absolute error was 0.41 eV (46% of the mean size) in rev-vdW-DF2, 0.50 (55%) in r²SCAN+rVV10, 0.35 (39%) in optB88-vdW and 0.16 (18%) in RPBE. On average rev-vdW-DF2 put the 7 from the gas 0.56 eV (77%) too low, the 5 splittings on the surface 0.29 eV (31%) too low and the 3 recombinations 0.28 eV (22%) too high. In rev-vdW-DF2, 29 differences between them of over 0.2 eV (0.87 on average) were 58% off, and 86% had the right sign. So rev-vdW-DF2 missed our pass mark (0.2 eV and 25%, with differences under 50% off and 85% right in sign). RPBE met it. Trends between faces are barely tested. No measured case had a halogen, a precursor or a large ligand, or was on Mo or a silicide.", "In all 26 whole reactions that were checked against tabulated enthalpies (of metal halides, carbonyls and RuO₄), all four methods put the way from the gaseous precursor to the film too far uphill, by a mean 1.6 to 1.9 eV a molecule (47% to 57% of the mean size). Their spread doesn't show this error, and how it's shared among the steps is unknown.", "A random 162 steps were searched again on PET-MAD alone, about three times as hard and from another seed. In rev-vdW-DF2 its top was over 0.1 eV lower (about 14% of a typical barrier) in 24, and that much higher in 11. Only 10 of the lower ones were converged saddles that lead to the products, and those were at most 0.5 eV lower.", "As a test of the program alone, VASP made r²SCAN+rVV10 single points on the same structures for 1099 steps of smaller fragments without spin. Its barriers differed from our DFT code's by a mean 0.004 eV (0.6% of their mean size), and by at most 0.03."], "outcome": "The top is a saddle that was converged on DFT's forces, with a negative curvature along its mode. DFT relaxations from its two sides gave the structures before and after it. Those could stop at 0.05 eV/Å, so either may be a shelf and no true minimum.", "top_above_the_reactants_eV": {"rev-vdW-DF2": 2.91, "r²SCAN+rVV10": 3.2, "optB88-vdW": 2.85, "RPBE": 3.04, "range": "0.35 eV, 12% of their mean size (0.35 eV without RPBE)"}, "reaction_energy_eV": {"rev-vdW-DF2": 2.36, "r²SCAN+rVV10": 2.49, "optB88-vdW": 2.32, "RPBE": 2.6, "range": "0.28 eV, 11% of their mean size (0.17 eV without RPBE)", "signs": "agree"}, "rates": {"about": "By transition-state theory, at kT/h over the highest in free energy of the top and the two sides, with no tunnelling, diffusion or count of equivalent paths. Where two fragments meet, a constant is per site, and is to be multiplied by both coverages. The adsorbate's atoms vibrate harmonically on a rigid slab, with imaginary modes and those under 50 cm⁻¹ raised to that, which understates the entropy of what is loosely bound.", "°C": [200, 300, 400], "forward": {"rev-vdW-DF2_zero_point_change_to_the_top_eV": -0.12, "rev-vdW-DF2_prefactor_over_the_top_at_300_°C_per_s": "5.9e+12", "log10_rate_constant_per_s": {"rev-vdW-DF2": [-17.0, -11.7, -8.0], "r²SCAN+rVV10": [-20.1, -14.3, -10.2], "optB88-vdW": [-16.3, -11.2, -7.6], "RPBE": [-18.4, -12.9, -9.0], "range": [3.8, 3.1, 2.6], "range_without_RPBE": [3.8, 3.1, 2.6]}}, "backward": {"rev-vdW-DF2_zero_point_change_to_the_top_eV": -0.05, "rev-vdW-DF2_prefactor_over_the_top_at_300_°C_per_s": "4.9e+12", "log10_rate_constant_per_s": {"rev-vdW-DF2": [7.4, 8.3, 9.0], "r²SCAN+rVV10": [5.6, 6.8, 7.7], "optB88-vdW": [7.6, 8.5, 9.1], "RPBE": [8.5, 9.3, 9.8], "range": [2.9, 2.5, 2.1], "range_without_RPBE": [2.0, 1.7, 1.4]}}}, "in_rev-vdW-DF2": {"apart": {"TaH(Cp)*": "Ta to 4 Si and 2 Ta; H to 1 Ta", "TaH*": "Ta to 3 Si and 3 Ta; H to 1 Ta", "(Cp)*": "C to 1 Ta (×2); C to 1 Si"}, "along_the_path": {"before": {"eV_against_the_top_on_the_structures_mesh": -2.88, "parting_Ta1–C6_Å": 2.4, "bonded": "Ta to 4 Si and 2 Ta; H to 1 Ta"}, "top": {"eV_against_the_top_on_the_structures_mesh": 0.0, "parting_Ta1–C6_Å": 2.71, "bonded": "Ta to 5 Si and 2 Ta; C to 1 Si; H to 1 Ta"}, "after": {"eV_against_the_top_on_the_structures_mesh": -0.04, "parting_Ta1–C6_Å": 3.38, "bonded": "Ta to 5 Si and 2 Ta; C to 1 Si; H to 1 Ta"}}, "at_the_top": {"bonds_to_the_slab_Å": {"Ta1–Si(s)": [2.5, 2.59, 2.6, 2.64, 2.93], "Ta1–Ta(s)": [2.87, 3.4], "C2–Si(s)": [2.17], "H12–Ta(s)": [1.99]}, "own_bonds_Å": {"C2–C4": 1.46, "Ta1–C6": 2.71, "C4–C6": 1.4, "C6–C8": 1.46, "C2–C10": 1.48, "C8–C10": 1.37, "Ta1–H12": 1.93}, "bader_charge_e": -0.07, "bader_charges_e": {"Ta1": 0.9, "C2": -0.37, "C4": -0.05, "C6": -0.19, "C8": -0.05, "C10": -0.04}, "work_function_eV": {"clean": 4.94, "with_it": 4.36}, "d_band_centre_of_the_bonded_atoms_when_clean_eV": 0.62, "largest_move_of_a_slab_atom_Å": 0.36, "wavenumbers_cm-1": "18i 64 91 111 122 149 163 171 208 560 600 617 670 720 748 792 808 866 876 948 977 999 1044 1052 1088 1203 1205 1259 1340 1383 1485 2960 2972 3112 3114 3131", "structure_Å": "Ta1 0.00 0.00 0.80; C2 3.42 -2.51 1.82; H3 4.42 -2.70 2.23; C4 2.83 -1.23 2.19; H5 3.39 -0.29 2.26; C6 1.50 -1.42 2.56; H7 0.91 -0.67 3.13; C8 1.23 -2.85 2.54; H9 0.28 -3.31 2.81; C10 2.36 -3.50 2.12; H11 2.47 -4.57 1.98; H12 0.29 1.86 1.22; Si(s) -0.44 -0.07 -1.65; Ta(s) -2.85 -1.03 -0.74; Ta(s) 0.36 2.43 -0.69; Si(s) 1.47 -1.56 -0.74; Si(s) -0.99 -2.64 -0.01; Si(s) 2.30 0.76 -0.11; Si(s) -2.12 1.33 0.10; Si(s) 4.16 -2.71 -0.21"}}, "notes_on_the_results": {"doubts": ["TaH* moves an atom of the slab by 1.32 Å, so it doesn't simply lie on the face as that was cut."]}, "run_times": ["a search for a fragment's poses with the learned potential PET-MAD (99 atoms): 1,366 s on 16 vCPUs (Intel Xeon).", "a search for a step's saddles with the learned potential PET-MAD (99 atoms): 3,634 s on 16 vCPUs (AMD EPYC).", "rev-vdW-DF2 search for a saddle and its ends in our DFT code, with the learned potential PET-MAD choosing the steps (99 atoms): 1,265 s on 16 vCPUs (Intel Xeon).", "rev-vdW-DF2 relaxation of a slab in our DFT code (87 atoms): 36 s on 16 vCPUs (AMD EPYC).", "rev-vdW-DF2 single point on a slab in our DFT code, with a search for lower electronic states, 3 runs (87 to 99 atoms): 24 to 546 s each on 16 vCPUs (AMD EPYC, Intel Xeon).", "r²SCAN+rVV10 single point on a slab in our DFT code, with a search for lower electronic states, 2 runs (87 to 99 atoms): 135 to 300 s each on 16 vCPUs (AMD EPYC, Intel Xeon).", "optB88-vdW single point on a slab in our DFT code, with a search for lower electronic states, 2 runs (87 to 99 atoms): 43 to 80 s each on 16 vCPUs (AMD EPYC).", "RPBE single point on a slab in our DFT code, with a search for lower electronic states, 2 runs (87 to 99 atoms): 48 to 74 s each on 16 vCPUs (AMD EPYC).", "searches for saddles and their ends with a learned potential, and not DFT (99 atoms): 50 s on one shared H100.", "rev-vdW-DF2 force constants of an adsorbate by finite differences in our DFT code, 2 runs (99 atoms): 1,131 to 2,496 s each on 16 vCPUs (Intel Xeon)."]}